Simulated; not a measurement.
{"formula": "LaCu2Al", "space_group": "P6_3/mmc", "property": "optical response and colour of a metal", "method": {"name": "r²SCAN", "program": "dft", "known_error": "In our tests on 21 metals, its reflectance near 633 nm missed the measured one by 4 percentage points in the median, but by 19 to 28 in copper, TiN and AuAl₂, and in an earlier test by 38 in VN."}, "notes": ["The spectrum is that of independent particles, without local fields or spin–orbit coupling. The free electrons' damping isn't calculated, but taken as 0.1 eV. The transitions between bands are smeared by 0.1 eV, and their lifetimes, which would smooth peaks and dips, are left out.", "A reflectance is a flat surface's at normal incidence, and the colour is that of its mirror reflection in daylight. They and ε are means over polarisations. The film is free-standing and has that mean ε, and the sunlight is AM1.5G. The sphere is far smaller than the wavelength, and a value for a range is a mean over photon energy.", "r²SCAN puts the filled d bands of Cu too high, so any transitions from them begin too low, in a true metal by some tenths of an eV. r²SCAN misplaces the f levels of La, so the transitions from or to them are unreliable.", "The lowest plasmon is taken as the first energy at which ε₁ rises through zero with an ε₂ under 2, or under 5 if that zero is sharp. The strongest peak of energy loss can lie far higher. Over 8 eV ε₁ often grazes zero, so the plasmon can be many eV wide, and another zero could have counted. Its energy hasn't been tested against measurement."], "structure": {"cell": {"a": 4.256, "c": 10.134}, "sites": [["La", "2c", "1/3", "2/3", 0.25], ["Cu", "4f", "1/3", "2/3", 0.544], ["Al", "2a", 0, 0, 0]], "relaxed_in": "r²SCAN", "starting_structure": "a calculated one from the Alexandria database"}, "values": {"unscreened_plasma_energy_of_free_electrons_eV": 4.17, "least_unscreened_plasma_energy_over_polarisations_eV": 3.16, "polarisation_of_plasmon_and_onset": "across c", "lowest_plasmon_eV": 12.35, "interband_onset_eV": null, "reflectance_percent": {"450 nm": 48, "550 nm": 58, "633 nm": 64, "650 nm": 66}, "permittivity_at_633_nm": {"ε1": -8.8, "ε2": 12}, "interband_ε2": {"0.5 eV": 74, "0.75 eV": 46, "1 eV": 33, "1.25 eV": 27, "1.5 eV": 24, "2 eV": 12, "3 eV": 8.0, "5 eV": 7.0}, "plasmonic_quality_−ε1/ε2_at_633_nm": 0.72, "colour_CIELAB": {"L*": 81, "a*": -1, "b*": 9, "C*": 10}, "sunlight_absorbed_by_an_opaque_piece_percent": 37, "daylight_through_a_10_nm_film_percent": 36, "width_of_hyperbolic_range_eV": 0.0, "absorption_of_a_small_sphere_in_water_um2_per_um3": {"400 to 700 nm": 26, "700 to 1350 nm": 4.8}, "mean_interband_ε2_from_800_to_2500_nm": 38}, "ground_state": {"method": "r²SCAN", "program": "dft", "energy_above_hull_meV_per_atom": 8, "magnetic_order": "none"}, "notes_on_the_results": {"notes": ["The free electrons' plasma energy is 4.17 eV (4.6 across c and 3.2 along c). The plasmon is given for light polarised across c, where the crystal conducts best. That polarisation's ε₁ first rises through zero at 3.59 eV, but with an ε₂ of 4.3 that is too damped to count as a plasmon. With such a loss a zero counts only if its width is under a fifth of its energy, and this one's width is 0.75 eV. The lowest zero that is sharp, or has little loss, is the plasmon at 12.35 eV.", "Up to 8 eV, the mean ε₂ of the transitions between bands has a local peak of 9.0 at 4.2 eV. For light polarised across c, the ε₂ of the transitions between bands is already over 1 at 0.3 eV, the lowest energy that is looked at, so no onset is given. A clear window, in which it stays under 1 just above the plasmon, is looked for only where the plasmon lies under 5 eV.", "At 633 nm, depending on the polarisation, it reflects 67% across c and 58% along c, a contrast of 9 points.", "Between 0.5 and 5 eV, a small sphere of it in water absorbs with its most prominent peak at 3.44 eV, where its cross-section for each volume is 51 μm² per μm³ and ε is −1.5 + 4.8i for the polarisation that absorbs most. By 5 eV that cross-section has risen further, to 68. The sphere's plasmon needs ε₁ near −3.5 and a small ε₂.", "From 2.55 eV to 3.54 eV, ε₁ is negative for one polarisation and positive for another, and that is the widest of several such stretches. But to count as hyperbolic it has to be larger in size than ε₂ in both, and no such range is 0.05 eV wide. Within that stretch it comes nearest at 2.96 eV, where ε is −2.5 + 6.6i across c and 3.7 + 10i along c."]}, "run_times": {"this_property": ["r²SCAN single point with independent-particle optics (8 atoms, 500 k-points, 124 bands, k·p interpolation between the k-points): 63 s on 4 vCPUs (AMD EPYC)."]}}